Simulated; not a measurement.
{"subject": "Diffusion of one Re adatom on Ti(0001)", "series": ["Adatoms on Ti(0001), in which the adatom changes", "Re adatoms on metals' close-packed faces, in which the substrate's metal changes"], "substrate": "The cell has Ti₆₄ and one adatom, in 11.60 × 11.60 Å at 60°, and is 22.2 Å high. It was cut from the hcp crystal (a = 2.901 Å in PBEsol, and r²SCAN+rVV10's c/a of 1.580), with close-packed rows along x, and its lowest 32 atoms are held. In PBEsol the slab's moments of over 0.3 μB are all parallel. The clean slab was relaxed in each semilocal method, also from one random shake, which found nothing lower by over 0.02 eV. No other reconstruction was tried, whatever the real face does.", "method": {"PBEsol": "Plane-wave PAW in the DFT code, with a cutoff of 420 eV (the middle of a smooth one), 3 × 3 k-points centred on Γ, Gaussian smearing of 0.15 eV extrapolated to zero, and a dipole correction. Spin is collinear, with a free moment. Each site and saddle is converged to 0.03 eV/Å on DFT's own forces, and each saddle's DFT curvature along its path is negative or nearly zero, unless a doubt says otherwise. Forces had an SCF tolerance of 1e-6 eV an atom, which is looser than the default. Each energy had the default, and the program's search for lower electronic states. In a magnetic slab that search keeps the order of the slab's moments.", "r²SCAN+rVV10": "Converged in the same way at its own lattice constant (+0.9%), with a cutoff of 450 eV. Its points began at PBEsol's, and it had no search of its own for other sites or paths.", "RPBE": "Converged in the same way at its own lattice constant (+2.3%), with a cutoff of 420 eV. Its points began at PBEsol's, and it had no search of its own for other sites or paths.", "search": "The learned potential PET-MAD-S v1.6.0, corrected to this case's 14 PBEsol points, proposed the structures. From 6 unlike places it found 1 site and traced 2 paths between sites, and 3 exchanges with one surface atom, of which DFT followed the lowest if it came within about 0.6 eV of the hops. Every energy here is DFT's, but which sites a saddle joins, and the stability of each point in other directions, rest on that corrected potential. An exchange that DFT didn't follow can still end far below the adatom's lowest site.", "left_out": "The energies have no zero-point or thermal part, and no spin–orbit coupling. The cell is neutral, and the surface has no defects but those named."}, "known_errors": ["Against 87 measured barriers on flat faces, mostly of metals, r²SCAN+rVV10's median error is 26% (0.08 eV), more often too high than too low, which misses our mark of 20%. Between cases that share an adatom or a substrate and differ by over 0.1 eV, it has the right order in 169 of 186 pairs, with a mean error of 47% of the mean difference. The measurements have errors too, and those of different laboratories sometimes differ severalfold. On the 67 that all three have, the median errors are 25% in r²SCAN+rVV10, 26% in PBEsol and 19% in RPBE.", "Against 26 measured adsorption energies of metal atoms, nearly all on metals, r²SCAN+rVV10's median error is 26% (0.53 eV; always guessing the measured median gives 15%), and it binds too strongly in 21. That misses our mark of 10%.", "A harder search from other starts, begun on another potential, was made for 24 random cases of this sort. It changed none of 31 barriers by over 0.03 eV, and 2 more had a value in only one of the searches. Rearranged structures are only met by chance, and it met one over 0.1 eV below the usual search's lowest in 1 of those cases. In one its lowest site was 1.6 eV (20%) higher.", "In 15 random cases on flat metals, two more layers with a finer k-mesh and more vacuum changed barriers by a mean of 0.01 eV (2% of their mean size) and at most 0.03 eV, and adsorption energies by a mean of 0.04 eV (1% or less of their mean size) and at most 0.14 eV. In 1 case the larger cell gave no barrier. In one more the two cells' lowest sites were unlike structures, 2.8 eV apart.", "In 11 random cases on flat metals, a wider cell changed barriers by a mean of 0.01 eV (3% of their mean size) and at most 0.07 eV, and adsorption energies by a mean of 0.04 eV (1% of their mean size) and at most 0.11 eV. In one more the two cells' lowest sites were unlike structures, 1.1 eV apart."], "meanings": "An adsorption energy is from the clean slab and the free atom, and is negative where the atom binds. A barrier for hopping is the highest saddle on the lowest route that was found from the adatom's lowest site to a copy of it, less that site's energy. A structure counts as rearranged, and not as a site, if an atom of the slab has left its place, or if the adatom lies over 2 Å below where it would touch the slab from above (by covalent radii).", "doubts": ["Some of these results are doubtful; see the notes after them."], "energies_eV": {"barrier for hopping, in the easiest direction": {"PBEsol": 0.284, "r²SCAN+rVV10": 0.208, "RPBE": 0.245}, "adsorption energy": {"PBEsol": -7.46, "r²SCAN+rVV10": -6.207, "RPBE": -5.89}}, "agreement_between_methods": ["The barrier for hopping spans 0.076 eV among these 3 methods, or 31% of their mean size.", "The adsorption energy spans 1.570 eV among these 3 methods, or 24% of their mean size.", "They agree on the sign of each energy that more than one of them gives."], "rates_per_second": {"about": "At 25, 100, 250 and 400 °C, for crossing one copy of that saddle from the site that its barrier counts from, by transition-state theory with no tunnelling or recrossing. Every method takes PBEsol's prefactors, which treat the adatom alone, on a held slab, as a quantum harmonic oscillator. The prefactors haven't been checked against measurements, and an error of 0.1 eV in a barrier changes a rate 49-fold at 25 °C and 5.6-fold at 400 °C.", "hopping, in the easiest direction": {"prefactor": "1.9e12, 1.9e12, 1.9e12, 1.9e12 (from vibrations of 1.8, 2.6 and 5.1 THz at the site, and 2.6 and 5.0 THz across the saddle)", "PBEsol": "2.9e7, 2.7e8, 3.4e9, 1.4e10", "r²SCAN+rVV10": "5.7e8, 2.9e9, 1.8e10, 5.1e10", "RPBE": "1.3e8, 9.1e8, 8.1e9, 2.7e10", "fastest_over_slowest": "19, 11, 5.4, 3.7"}}, "routes_in_PBEsol": {"barrier for hopping, in the easiest direction": "Routes of this height span the whole plane. On the corrected potential one of them has 2 moves, of 2.1 and 0.8 Å, and advances by (-1.4, 2.5) Å."}, "sites_and_saddles_in_PBEsol": {"lowest site": {"place": "0.4 Å from a bridge", "nearest_neighbours_A": "2 Ti at 2.32, 1 Ti at 2.47", "height_over_the_clean_slab's_outermost_atom_A": 1.53, "most_displaced_atom_of_the_slab": "Ti, by 0.33 Å", "adatom's_Hirshfeld_moment_muB_along_the_top_layer's": -0.01, "change_in_the_work_function_eV": -0.09, "atoms_around_the_adatom_A": "Re 0.00 0.00 0.00; Ti -1.10 1.09 -1.73; Ti 0.40 -1.50 -1.73; Ti 1.73 1.00 -1.46; Ti -2.28 -1.32 -1.32; Ti 3.24 -1.40 -1.44; Ti 0.41 3.51 -1.44; Ti -1.09 -0.63 -3.83"}, "saddle of the hop": {"energy_over_the_lowest_site_eV": 0.284, "place": "0.6 Å from an hcp hollow (above an atom of the second layer)", "nearest_neighbours_A": "1 Ti at 2.27, 2 Ti at 2.45", "height_over_the_clean_slab's_outermost_atom_A": 1.51, "most_displaced_atom_of_the_slab": "Ti, by 0.43 Å", "adatom's_Hirshfeld_moment_muB_along_the_top_layer's": 0.0, "change_in_the_work_function_eV": -0.09, "adatom's_rough_share_of_the_motion_along_the_path": 0.65, "atoms_around_the_adatom_A": "Re 0.00 0.00 0.00; Ti 0.00 1.19 -1.93; Ti -1.36 -1.41 -1.47; Ti 1.37 -1.41 -1.46; Ti -2.70 1.09 -1.30; Ti 2.71 1.09 -1.30; Ti 0.00 -0.69 -3.84"}}, "clean_surface": {"work_function_eV": {"PBEsol": 4.47, "r²SCAN+rVV10": 4.04, "RPBE": 4.0}, "top_layer's_d_band_centre_from_the_Fermi_level_eV": {"PBEsol": {"Ti": 1.05}}, "largest_Hirshfeld_moment_of_an_atom_muB": {"PBEsol": 0.77, "r²SCAN+rVV10": 1.68, "RPBE": 1.19}}, "free_atom": {"moment_muB": {"PBEsol": 5.0, "r²SCAN+rVV10": 5.0, "RPBE": 5.0}}, "notes_on_the_results": {"doubts": ["For the lowest site, saddle of the hop and clean slab, the program warned in PBEsol that it couldn't confirm the electronic state as the lowest."]}, "run_times": ["r²SCAN+rVV10 relaxation of a bulk metal in the DFT code (2 atoms): 12 s on 8 vCPUs (AMD EPYC).", "r²SCAN+rVV10 relaxation of a clean slab (64 atoms): 1,138 s on 16 vCPUs (AMD EPYC).", "PBEsol relaxation of a bulk metal in the DFT code (2 atoms): 9 s on 8 vCPUs (AMD EPYC).", "PBEsol relaxation of a clean slab, 2 runs (64 atoms): 132 to 874 s each on 16 vCPUs (AMD EPYC).", "search for sites and paths on the learned potential PET-MAD-S v1.6.0 (65 atoms): 268 s on 8 vCPUs (AMD EPYC).", "PBEsol single points that steer the search in the DFT code, 5 runs (65 atoms): 17 to 40 s each on one H100.", "search for sites and paths on the learned potential PET-MAD-S v1.6.0, corrected to the DFT points so far, 4 runs (65 atoms): 201 to 408 s each on 8 vCPUs (AMD EPYC, Intel Xeon).", "PBEsol points that settle a minimum, and its search for lower states, in the DFT code (65 atoms): 81 s on one H100.", "PBEsol points that settle a saddle, and its search for lower states, in the DFT code (65 atoms): 96 s on one H100.", "PBEsol single point of a clean slab, with the search for lower states, in the DFT code (64 atoms): 888 s on 16 vCPUs (AMD EPYC).", "PBEsol states of a free atom in the DFT code (1 atoms): 11 s on 8 vCPUs (AMD EPYC).", "PBEsol single points for the adatom's vibrations in the DFT code, 2 runs (65 atoms): 31 to 38 s each on one H100.", "r²SCAN+rVV10 single point of a clean slab, with the search for lower states, in the DFT code (64 atoms): 332 s on 16 vCPUs (AMD EPYC).", "r²SCAN+rVV10 states of a free atom in the DFT code (1 atoms): 34 s on 8 vCPUs (AMD EPYC).", "r²SCAN+rVV10 points that settle a minimum, and its search for lower states, in the DFT code (65 atoms): 58 s on one H100.", "r²SCAN+rVV10 points that settle a saddle, and its search for lower states, in the DFT code (65 atoms): 68 s on one H100.", "RPBE relaxation of a bulk metal in the DFT code (2 atoms): 9 s on 8 vCPUs (AMD EPYC).", "RPBE relaxation of a clean slab, 2 runs (64 atoms): 93 to 278 s each on 16 vCPUs (AMD EPYC).", "RPBE single point of a clean slab, with the search for lower states, in the DFT code (64 atoms): 273 s on 16 vCPUs (AMD EPYC).", "RPBE states of a free atom in the DFT code (1 atoms): 10 s on 8 vCPUs (AMD EPYC).", "RPBE points that settle a minimum, and its search for lower states, in the DFT code (65 atoms): 48 s on one H100.", "RPBE points that settle a saddle, and its search for lower states, in the DFT code (65 atoms): 57 s on one H100."]}